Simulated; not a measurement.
{"property": "energy of a planar fault", "host": "BeO", "host_structure": "wurtzite", "fault": "I2 stacking fault on (0 0 0 1)", "condition": "+2% of biaxial strain", "series": ["The I2 stacking fault on (0 0 0 1) in wurtzite BeO, by biaxial strain"], "definition": "The energy is the excess over the perfect crystal, for each unit of the fault's area. The strain lies in the fault's plane, and the crystal is free along the normal.", "method": "r²SCAN, with plane waves and PAW, in a periodic cell of 44 atoms with no vacuum, and one fault in its 48 Å. The stacking defines the structure, so none was searched for. The atoms and the cell relaxed along the normal, keeping the threefold symmetry. The plane waves faded out smoothly about a cutoff of 540 eV, with Gaussian smearing of 0.01 eV, and energies are taken to zero width. It was relaxed on 10×10×1 (generalised) k-points, and its energy is on 17×17×1 (generalised). The DFT code's search for lower electronic states ran on each final structure, and included magnetic ones. HSE06, PBEsol and LDA repeated it as single points on r²SCAN's structures, at 510, 510 and 510 eV. The structures were scaled by 1.000 for PBEsol and 0.990 for LDA, which brings the pure host to that functional's own volume. HSE06 took the coarser mesh, and its energies add r²SCAN's change from that to the finer one. TASK gave band edges alone. There is no spin–orbit coupling, and no vibration or temperature. Neighbours are listed out to 2.00 Å, or to 1.22 times the nearest one's distance if that is more.", "known_errors": "Against measured intrinsic, I2 and single Shockley faults in 20 semiconductors, the median error was 10% (6 mJ/m²) in r²SCAN, 11% in HSE06, 18% in PBEsol and 29% in LDA. r²SCAN missed by a factor of 1.7 to 4.6 in ZnO, where it was low, and in GaN, InN, BeO, ZnS and ZnSe, where it was high. Other stackings' energies weren't checked. Cells half as long again moved 14 faults' energies by 1.2 mJ/m² (0.5%) on average, and at most by 9 (2.5%). The effect of strain or of carriers hasn't been checked against measurements.", "fault_energy_mJ_per_m2": {"r2SCAN": 101, "HSE06": 115, "PBEsol": 96.0, "LDA": 92.0}, "agreement": "The methods agree on the sign. They span 23, or 23% of their mean size.", "band_edges": {"about": "These are one-electron levels of the repeated cell, with no exciton. Each shift is from the perfect crystal's edge, aligned by the atoms' potentials midway between faults, and a narrowing over the gap means that the bands overlap. r²SCAN looked for the edges at the crystal's valleys and along lines of the plane's zone, and the other functionals took its best k-points, which are in the cell's first two reciprocal vectors. A share is a level's within 6 Å of a fault's middle, where 23% of the atoms lie. A level that the fault binds weakly or repels depends on the faults' spacing, and on the field that their steps of potential leave between them. A shift away from the gap comes from the repetition, and a lone fault has none. Against 12 measured falls of an exciton's energy at stacking faults, HSE06's narrowing had a median error of 23% (0.03 eV). It was within 15% for six of seven faults in 4H-SiC and 78% too large for the (4,1) fault, and 31 to 52% too small in GaN, ZnO and GaAs. Other boundaries' levels weren't checked. Cells half as long again moved five narrowings by 0.02 eV (14%) on average, and more than doubled 3C-SiC's, which is polar.", "HSE06": {"perfect_gap_eV": 9.124, "narrowing_eV": 0.091, "last_filled_level": {"shift_eV": 0.03, "share_near_a_fault": 0.27, "k_in_the_plane": [0.0, 0.0]}, "first_empty_level": {"shift_eV": -0.061, "share_near_a_fault": 0.39, "k_in_the_plane": [0.0, 0.0]}}, "r2SCAN": {"perfect_gap_eV": 8.113, "narrowing_eV": 0.09, "last_filled_level": {"shift_eV": 0.032, "share_near_a_fault": 0.28, "k_in_the_plane": [0.0, 0.0]}, "first_empty_level": {"shift_eV": -0.059, "share_near_a_fault": 0.37, "k_in_the_plane": [0.0, 0.0]}}, "TASK": {"perfect_gap_eV": 9.482, "narrowing_eV": 0.112, "last_filled_level": {"shift_eV": 0.038, "share_near_a_fault": 0.28, "k_in_the_plane": [0.0, 0.0]}, "first_empty_level": {"shift_eV": -0.073, "share_near_a_fault": 0.41, "k_in_the_plane": [0.0, 0.0]}}, "agreement_on_the_narrowing": "The methods agree on the sign. They span 0.022, or 23% of their mean size."}, "rise_in_an_electron's_potential_energy_across_the_fault_towards_the_cation_face_eV": {"r2SCAN": -0.333, "HSE06": -0.332, "PBEsol": -0.335, "LDA": -0.337}, "at_the_fault_r2SCAN": {"energy_for_each_cell_of_the_plane_meV": 40.9, "area_of_that_cell_ang2": 6.52, "on_the_coarser_mesh_mJ_per_m2": 101, "expansion_along_the_normal_ang": 0.021, "layers_by_cubic_or_hexagonal_stacking": "hhhhhhhhhhcchhhhhhhhhh", "nearest_inequivalent_atoms": [{"element": "O", "height_ang": -4.61, "stacking": "hexagonal", "neighbours_ang": "1 Be at 1.648, 3 Be at 1.668", "bader_charge_e": -1.76}, {"element": "Be", "height_ang": -4.09, "stacking": "hexagonal", "neighbours_ang": "1 O at 1.648, 3 O at 1.668", "bader_charge_e": 1.76}, {"element": "O", "height_ang": -2.44, "stacking": "hexagonal", "neighbours_ang": "1 Be at 1.648, 3 Be at 1.668", "bader_charge_e": -1.76}, {"element": "Be", "height_ang": -1.92, "stacking": "cubic", "neighbours_ang": "1 O at 1.654, 3 O at 1.668", "bader_charge_e": 1.76}, {"element": "O", "height_ang": -0.27, "stacking": "cubic", "neighbours_ang": "1 Be at 1.654, 3 Be at 1.669", "bader_charge_e": -1.76}, {"element": "Be", "height_ang": 0.26, "stacking": "cubic", "neighbours_ang": "1 O at 1.653, 3 O at 1.669", "bader_charge_e": 1.76}, {"element": "O", "height_ang": 1.91, "stacking": "cubic", "neighbours_ang": "1 Be at 1.653, 3 Be at 1.670", "bader_charge_e": -1.76}, {"element": "Be", "height_ang": 2.44, "stacking": "hexagonal", "neighbours_ang": "1 O at 1.647, 3 O at 1.670", "bader_charge_e": 1.76}, {"element": "O", "height_ang": 4.09, "stacking": "hexagonal", "neighbours_ang": "1 Be at 1.647, 3 Be at 1.668", "bader_charge_e": -1.76}, {"element": "Be", "height_ang": 4.61, "stacking": "hexagonal", "neighbours_ang": "1 O at 1.648, 3 O at 1.668", "bader_charge_e": 1.76}]}, "perfect_crystal_r2SCAN": {"space_group": "P6_3mc (186)", "unstrained_cell_to_which_the_indices_refer": {"a_ang": 2.691, "b_ang": 2.691, "c_ang": 4.371, "alpha": 90.0, "beta": 90.0, "gamma": 120.0}, "bulk_modulus_at_fixed_shape_and_sites_GPa": 225, "unstrained_gap_eV": 8.56, "stress_xx_yy_zz_GPa_tension_positive": [10.2, 10.2, 0.0], "atoms": [{"element": "O", "neighbours_ang": "1 Be at 1.649, 3 Be at 1.668", "bader_charge_e": -1.76}, {"element": "Be", "neighbours_ang": "1 O at 1.649, 3 O at 1.668", "bader_charge_e": 1.76}]}, "structure_r2SCAN": {"space_group": "R3m (160)", "cell_ang": [[2.745, 0.0, 0.0], [1.372, 2.377, 0.0], [-1.372, -0.792, 47.754]], "atoms_ang": ["Be 0.000 0.000 -0.009", "O 0.000 0.000 1.638", "Be 2.745 1.585 2.160", "O 2.745 1.585 3.808", "Be 0.000 0.000 4.330", "O 0.000 0.000 5.978", "Be 2.745 1.585 6.500", "O 2.745 1.585 8.148", "Be 0.000 0.000 8.670", "O 0.000 0.000 10.318", "Be 2.745 1.585 10.840", "O 2.745 1.585 12.488", "Be 0.000 0.000 13.010", "O 0.000 0.000 14.658", "Be 2.745 1.585 15.180", "O 2.745 1.585 16.828", "Be 0.000 0.000 17.350", "O 0.000 0.000 18.998", "Be 2.745 1.585 19.520", "O 2.745 1.585 21.167", "Be 0.000 0.000 21.687", "O 0.000 0.000 23.341", "Be 1.372 0.792 23.866", "O 1.372 0.792 25.519", "Be 2.745 1.585 26.046", "O 2.745 1.585 27.693", "Be 1.372 0.792 28.215", "O 1.372 0.792 29.863", "Be 2.745 1.585 30.385", "O 2.745 1.585 32.033", "Be 1.372 0.792 32.555", "O 1.372 0.792 34.203", "Be 2.745 1.585 34.725", "O 2.745 1.585 36.373", "Be 1.372 0.792 36.895", "O 1.372 0.792 38.543", "Be 2.745 1.585 39.065", "O 2.745 1.585 40.713", "Be 1.372 0.792 41.235", "O 1.372 0.792 42.882", "Be 2.745 1.585 43.405", "O 2.745 1.585 45.052", "Be 1.372 0.792 45.574", "O 1.372 0.792 47.222"]}, "run_times": ["r²SCAN relaxation of the perfect crystal, in the DFT code (4 atoms): 10 s on 8 vCPUs (AMD EPYC).", "r²SCAN relaxation of a fault, with single points of it and of the perfect crystal, in the DFT code (44 atoms): 208 s on 16 vCPUs (Intel Xeon 6975P-C).", "HSE06 single points on r²SCAN's structures, in the DFT code (44 atoms): 575 s on 16 vCPUs (Intel Xeon).", "PBEsol search for the perfect crystal's volume, in the DFT code (4 atoms): 4 s on 8 vCPUs (AMD EPYC).", "PBEsol single points on r²SCAN's structures, in the DFT code (44 atoms): 49 s on 16 vCPUs (AMD EPYC).", "LDA search for the perfect crystal's volume, in the DFT code (4 atoms): 4 s on 8 vCPUs (AMD EPYC).", "LDA single points on r²SCAN's structures, in the DFT code (44 atoms): 152 s on 16 vCPUs (Intel Xeon Platinum 8488C).", "TASK single points on r²SCAN's structures, in the DFT code (44 atoms): 185 s on 16 vCPUs (Intel Xeon)."]}